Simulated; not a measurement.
{"material": "monolayer PbI₂ on NiSi₂(110)", "family": "contacts to monolayer semiconductors", "design": {"channel": "PbI2", "contact": "NiSi2", "face": "(110)"}, "system": "monolayer PbI₂ on NiSi₂(110)", "channel": "PbI₂", "contact": "NiSi₂", "contact_structure": "fluorite", "contact_face": "(110)", "method": "One unstrained sheet on a slab of the contact, relaxed in r²SCAN+rVV10 by our DFT code, with 0.1 eV of Gaussian smearing, from a structure that the learned potential PET-MAD had chosen and relaxed. The Fermi level and the electrostatic potential are from r²SCAN+rVV10 single points in our DFT code. The work of separation is from r²SCAN+rVV10 single points on the whole and its two parts, in our DFT code. The free sheet's HSE06 band edges, from our DFT code, with spin–orbit shifts from HSE06 runs with and without the coupling in our DFT code, are placed by the electrostatic potential at the sheet's innermost atoms. The values are the cells' weighted mean. The check against measurements used spin–orbit shifts from r²SCAN+rVV10 in VASP, and wasn't repeated with the shifts that are used here.", "check_against_measurements": {"summary": "Against published spectra of 18 monolayers on clean conductors (such as those of Bruix et al.), hole barriers were 0.20 eV off (root mean square, and 0.64 at worst), and the change from one channel to another 0.13 eV off, while three monolayer transistors' electron barriers (Xing et al. and Liu et al.) were 0.16 to 0.63 eV under the calculated ones. The change from one contact to another is much less sure: in those spectra it was 0.23 eV off, no better than predicting no change (0.20), and in devices, mostly of thicker flakes that were calculated as one sheet, it was 0.34 eV off against 0.42, a gain that rests on one laboratory's series, with only 5 of 14 large calculated changes measured at half their size or more. One more measured contact gave no result, as its relaxation didn't settle. A later comparison, with one spectrum each of MoSSe, WSSe, PtTe₂, phosphorene, arsenene and PbI₂ (such as that of Sakano et al.), was worse: their hole barriers were 0.38 eV off (0.73 for phosphorene), and a change of channel 0.41 eV, against 0.73 for predicting none. Beyond those, only the dichalcogenides of Mo and W, PtSe₂, InSe and GaSe were compared. The other properties, the metallic compounds and most of the other contacts weren't.", "properties": {"electron barrier": {"bar": "missed, with an error of 0.23 eV in a change of contact in spectra, against 0.20 for predicting no change, though it met the bar in devices and, over all the spectra, for a change of channel", "least_change_taken_as_resolved": "0.45 eV"}, "hole barrier": {"bar": "missed, with an error of 0.23 eV in a change of contact in spectra, against 0.20 for predicting no change, though it met the bar in devices and, over all the spectra, for a change of channel", "least_change_taken_as_resolved": "0.45 eV"}}, "failed": {"a barrier's change between two contacts, against spectra": "an error in a change of 0.23 eV, against a bar of 0.40 and 0.20 for predicting no change, though it beat that against devices"}}, "limits": "This is an ideal, clean and static contact to an undoped sheet, unlike a metal that is evaporated straight onto one. The free sheet's edges are moved rigidly, which leaves out the contact's screening of the gap and the mixing of their states. Barriers read from transistors can be far lower. Only pure Fe, Co and Ni have spin, and no charge density wave is looked for, though a contact's free top layer can relax into one. The sheet can shift one thin slab's work function by up to about 0.3 eV.", "definitions": "The electron barrier is the sheet's conduction edge less the Fermi level, and the hole barrier the Fermi level less its valence edge. The spacing is between the two facing planes of atoms. The work of separation parts the two without letting either relax.", "free_sheet": {"structure": "1T", "lattice_A": [4.556, 4.556], "ionisation_energy_eV": 6.732, "electron_affinity_eV": 4.278}, "values": {"electron_barrier_eV": 0.179, "hole_barrier_eV": 2.275, "work_function_of_slab_underside_eV": 4.881, "vacuum_level_change_on_adding_sheet_eV": -0.439, "rigid_work_of_separation_J_per_m2": 0.293, "spacing_between_outer_planes_A": 3.263}, "cells": [{"contact_thickness": "5 planes", "contact_strains": [0.038, -0.0112], "area_A2": 125.82, "weight": 0.5, "values": {"electron_barrier_eV": 0.286, "hole_barrier_eV": 2.168, "work_function_of_slab_underside_eV": 4.975, "vacuum_level_change_on_adding_sheet_eV": -0.424, "rigid_work_of_separation_J_per_m2": 0.283, "spacing_between_outer_planes_A": 3.304}, "largest_force_eV_per_A": 0.022, "structure_from_learned_potential": {"cell_A": [[0.0, 7.891, 0.0], [-15.945, -3.945, 0.0], [0.0, 0.0, 28.812]], "symbols": ["I", "Pb", "I", "I", "Pb", "I", "I", "Pb", "I", "I", "Pb", "I", "I", "Pb", "I", "I", "Pb", "I", "I", "Pb", "I", "Si", "Si", "Si", "Si", "Si", "Si", "Si", "Si", "Si", "Si", "Si", "Si", "Ni", "Ni", "Ni", "Ni", "Ni", "Ni", "Si", "Si", "Si", "Si", "Si", "Si", "Si", "Si", "Si", "Si", "Si", "Si", "Ni", "Ni", "Ni", "Ni", "Ni", "Ni", "Si", "Si", "Si", "Si", "Si", "Si", "Si", "Si", "Si", "Si", "Si", "Si", "Ni", "Ni", "Ni", "Ni", "Ni", "Ni", "Si", "Si", "Si", "Si", "Si", "Si", "Si", "Si", "Si", "Si", "Si", "Si", "Ni", "Ni", "Ni", "Ni", "Ni", "Ni", "Si", "Si", "Si", "Si", "Si", "Si", "Si", "Si", "Si", "Si", "Si", "Si", "Ni", "Ni", "Ni", "Ni", "Ni", "Ni"], "positions_A": [[-25.268, 0.651, 21.748], [-25.268, 3.314, 19.918], [-22.976, 2.004, 18.035], [-20.735, 0.685, 21.786], [-20.711, 3.327, 19.917], [-18.443, 2.002, 18.008], [-22.987, 4.63, 21.807], [-22.973, 7.247, 19.876], [-20.65, 5.939, 17.938], [-16.163, 0.694, 21.812], [-16.166, 3.319, 19.905], [-13.924, 1.989, 17.924], [-18.415, 4.634, 21.808], [-18.426, 7.269, 19.918], [-16.155, 5.95, 18.014], [-11.601, 0.685, 21.804], [-11.617, 3.3, 19.87], [-9.313, 1.984, 17.928], [-13.854, 4.626, 21.774], [-13.884, 7.273, 19.913], [-11.608, 5.95, 18.036], [-0.056, -0.011, 14.693], [-5.372, -0.024, 14.689], [-10.688, -0.014, 14.687], [-0.057, 3.951, 14.689], [-5.372, 3.964, 14.687], [-10.687, 3.953, 14.69], [-7.92, -0.014, 14.689], [-13.236, -0.025, 14.689], [-2.605, 3.931, 14.695], [-7.922, 3.951, 14.69], [-13.235, 3.964, 14.688], [-2.604, 0.007, 14.691], [-3.988, 1.966, 14.635], [-9.302, 1.966, 14.642], [-14.615, 1.967, 14.636], [-3.986, 5.913, 14.614], [-9.302, -1.979, 14.606], [-14.615, -1.979, 14.613], [-13.288, 1.973, 12.804], [-2.658, 5.918, 12.804], [-7.972, 5.918, 12.804], [-13.288, -1.973, 12.804], [-2.658, 1.973, 12.804], [-7.972, 1.973, 12.804], [-5.315, 5.918, 12.804], [-10.63, -1.973, 12.804], [0.0, 1.973, 12.804], [-5.315, 1.973, 12.804], [-10.63, 1.973, 12.804], [0.0, 5.918, 12.804], [-1.329, 0.0, 12.676], [-6.644, 0.0, 12.676], [-11.959, 0.0, 12.676], [-1.329, 3.945, 12.676], [-6.644, 3.945, 12.676], [-11.959, 3.945, 12.676], [-10.63, 0.0, 10.842], [0.0, 3.945, 10.842], [-5.315, 3.945, 10.842], [-10.63, 3.945, 10.842], [0.0, 0.0, 10.842], [-5.315, 0.0, 10.842], [-2.658, 3.945, 10.842], [-7.972, 3.945, 10.842], [-13.288, 3.945, 10.842], [-2.658, 0.0, 10.842], [-7.972, 0.0, 10.842], [-13.288, 0.0, 10.842], [-14.616, 1.973, 10.862], [-3.986, 5.918, 10.862], [-9.301, -1.973, 10.862], [-14.616, -1.973, 10.862], [-3.986, 1.973, 10.862], [-9.301, 1.973, 10.862], [-7.972, -1.973, 8.914], [-13.288, -1.973, 8.914], [-2.658, 1.973, 8.914], [-7.972, 1.973, 8.914], [-13.288, 1.973, 8.914], [-2.658, 5.918, 8.914], [0.0, 1.973, 8.914], [-5.315, 1.973, 8.914], [-10.63, 1.973, 8.914], [0.0, 5.918, 8.914], [-5.315, 5.918, 8.914], [-10.63, -1.973, 8.914], [-11.959, 0.0, 9.001], [-1.329, 3.945, 9.001], [-6.644, 3.945, 9.001], [-11.959, 3.945, 9.001], [-1.329, 0.0, 9.001], [-6.644, 0.0, 9.001], [-5.315, 3.945, 7.0], [-10.63, 3.945, 7.0], [0.0, 0.0, 7.0], [-5.315, 0.0, 7.0], [-10.63, 0.0, 7.0], [0.0, 3.945, 7.0], [-13.288, 3.945, 7.0], [-2.658, 0.0, 7.0], [-7.972, 0.0, 7.0], [-13.288, 0.0, 7.0], [-2.658, 3.945, 7.0], [-7.972, 3.945, 7.0], [-9.301, -1.973, 7.111], [-14.616, -1.973, 7.111], [-3.986, 1.973, 7.111], [-9.301, 1.973, 7.111], [-14.616, 1.973, 7.111], [-3.986, 5.918, 7.111]]}, "structure_after_dft": {"cell_A": [[0.0, 7.891, 0.0], [-15.945, -3.945, 0.0], [0.0, 0.0, 28.812]], "symbols": ["I", "Pb", "I", "I", "Pb", "I", "I", "Pb", "I", "I", "Pb", "I", "I", "Pb", "I", "I", "Pb", "I", "I", "Pb", "I", "Si", "Si", "Si", "Si", "Si", "Si", "Si", "Si", "Si", "Si", "Si", "Si", "Ni", "Ni", "Ni", "Ni", "Ni", "Ni", "Si", "Si", "Si", "Si", "Si", "Si", "Si", "Si", "Si", "Si", "Si", "Si", "Ni", "Ni", "Ni", "Ni", "Ni", "Ni", "Si", "Si", "Si", "Si", "Si", "Si", "Si", "Si", "Si", "Si", "Si", "Si", "Ni", "Ni", "Ni", "Ni", "Ni", "Ni", "Si", "Si", "Si", "Si", "Si", "Si", "Si", "Si", "Si", "Si", "Si", "Si", "Ni", "Ni", "Ni", "Ni", "Ni", "Ni", "Si", "Si", "Si", "Si", "Si", "Si", "Si", "Si", "Si", "Si", "Si", "Si", "Ni", "Ni", "Ni", "Ni", "Ni", "Ni"], "positions_A": [[-25.27, 0.643, 21.668], [-25.266, 3.325, 19.87], [-22.978, 2.012, 18.012], [-20.746, 0.656, 21.737], [-20.716, 3.317, 19.9], [-18.461, 1.976, 18.012], [-22.998, 4.646, 21.768], [-22.971, 7.24, 19.798], [-20.635, 5.915, 17.933], [-16.157, 0.674, 21.798], [-16.177, 3.298, 19.889], [-13.95, 1.97, 17.92], [-18.424, 4.615, 21.798], [-18.412, 7.245, 19.898], [-16.135, 5.925, 18.014], [-11.592, 0.703, 21.763], [-11.616, 3.294, 19.79], [-9.316, 1.97, 17.87], [-13.842, 4.601, 21.726], [-13.873, 7.264, 19.894], [-11.608, 5.96, 18.01], [-0.053, -0.006, 14.682], [-5.367, -0.015, 14.681], [-10.684, -0.007, 14.68], [-0.053, 3.954, 14.681], [-5.367, 3.964, 14.68], [-10.684, 3.956, 14.682], [-7.92, -0.002, 14.678], [-13.236, -0.011, 14.679], [-2.605, 3.943, 14.682], [-7.919, 3.96, 14.681], [-13.236, 3.969, 14.68], [-2.605, 0.015, 14.681], [-3.99, 1.978, 14.635], [-9.302, 1.978, 14.645], [-14.613, 1.978, 14.636], [-3.984, 5.923, 14.621], [-9.302, -1.967, 14.617], [-14.619, -1.967, 14.621], [-13.288, 1.973, 12.805], [-2.658, 5.918, 12.805], [-7.972, 5.918, 12.805], [-13.288, -1.973, 12.805], [-2.658, 1.973, 12.805], [-7.972, 1.973, 12.805], [-5.315, 5.918, 12.805], [-10.63, -1.973, 12.805], [0.0, 1.973, 12.805], [-5.315, 1.973, 12.805], [-10.63, 1.973, 12.805], [0.0, 5.918, 12.805], [-1.329, 0.0, 12.689], [-6.644, 0.0, 12.689], [-11.959, 0.0, 12.689], [-1.329, 3.945, 12.689], [-6.644, 3.945, 12.689], [-11.959, 3.945, 12.689], [-10.63, 0.0, 10.849], [0.0, 3.945, 10.849], [-5.315, 3.945, 10.849], [-10.63, 3.945, 10.849], [0.0, 0.0, 10.849], [-5.315, 0.0, 10.849], [-2.658, 3.945, 10.849], [-7.972, 3.945, 10.849], [-13.288, 3.945, 10.849], [-2.658, 0.0, 10.849], [-7.972, 0.0, 10.849], [-13.288, 0.0, 10.849], [-14.616, 1.973, 10.862], [-3.986, 5.918, 10.862], [-9.301, -1.973, 10.862], [-14.616, -1.973, 10.862], [-3.986, 1.973, 10.862], [-9.301, 1.973, 10.862], [-7.972, -1.973, 8.922], [-13.288, -1.973, 8.922], [-2.658, 1.973, 8.922], [-7.972, 1.973, 8.922], [-13.288, 1.973, 8.922], [-2.658, 5.918, 8.922], [0.0, 1.973, 8.922], [-5.315, 1.973, 8.922], [-10.63, 1.973, 8.922], [0.0, 5.918, 8.922], [-5.315, 5.918, 8.922], [-10.63, -1.973, 8.922], [-11.959, 0.0, 9.001], [-1.329, 3.945, 9.001], [-6.644, 3.945, 9.001], [-11.959, 3.945, 9.001], [-1.329, 0.0, 9.001], [-6.644, 0.0, 9.001], [-5.315, 3.945, 7.028], [-10.63, 3.945, 7.028], [0.0, 0.0, 7.028], [-5.315, 0.0, 7.028], [-10.63, 0.0, 7.028], [0.0, 3.945, 7.028], [-13.288, 3.945, 7.028], [-2.658, 0.0, 7.028], [-7.972, 0.0, 7.028], [-13.288, 0.0, 7.028], [-2.658, 3.945, 7.028], [-7.972, 3.945, 7.028], [-9.301, -1.973, 7.115], [-14.616, -1.973, 7.115], [-3.986, 1.973, 7.115], [-9.301, 1.973, 7.115], [-14.616, 1.973, 7.115], [-3.986, 5.918, 7.115]]}}, {"contact_thickness": "6 planes", "contact_strains": [0.038, -0.0112], "area_A2": 125.82, "weight": 0.5, "values": {"electron_barrier_eV": 0.072, "hole_barrier_eV": 2.382, "work_function_of_slab_underside_eV": 4.787, "vacuum_level_change_on_adding_sheet_eV": -0.454, "rigid_work_of_separation_J_per_m2": 0.304, "spacing_between_outer_planes_A": 3.222}, "largest_force_eV_per_A": 0.005, "structure_from_learned_potential": {"cell_A": [[0.0, 7.891, 0.0], [-15.945, -3.945, 0.0], [0.0, 0.0, 30.697]], "symbols": ["I", "Pb", "I", "I", "Pb", "I", "I", "Pb", "I", "I", "Pb", "I", "I", "Pb", "I", "I", "Pb", "I", "I", "Pb", "I", "Si", "Si", "Si", "Si", "Si", "Si", "Si", "Si", "Si", "Si", "Si", "Si", "Ni", "Ni", "Ni", "Ni", "Ni", "Ni", "Si", "Si", "Si", "Si", "Si", "Si", "Si", "Si", "Si", "Si", "Si", "Si", "Ni", "Ni", "Ni", "Ni", "Ni", "Ni", "Si", "Si", "Si", "Si", "Si", "Si", "Si", "Si", "Si", "Si", "Si", "Si", "Ni", "Ni", "Ni", "Ni", "Ni", "Ni", "Si", "Si", "Si", "Si", "Si", "Si", "Si", "Si", "Si", "Si", "Si", "Si", "Ni", "Ni", "Ni", "Ni", "Ni", "Ni", "Si", "Si", "Si", "Si", "Si", "Si", "Si", "Si", "Si", "Si", "Si", "Si", "Ni", "Ni", "Ni", "Ni", "Ni", "Ni", "Si", "Si", "Si", "Si", "Si", "Si", "Si", "Si", "Si", "Si", "Si", "Si", "Ni", "Ni", "Ni", "Ni", "Ni", "Ni"], "positions_A": [[-19.905, 4.594, 23.585], [-19.913, 7.271, 21.777], [-17.608, 5.974, 19.904], [-15.376, 4.632, 23.632], [-15.346, 7.287, 21.789], [-13.07, 5.952, 19.892], [-17.633, 8.596, 23.657], [-17.609, 11.204, 21.713], [-15.274, 9.884, 19.79], [-10.808, 4.639, 23.697], [-10.812, 7.272, 21.803], [-8.598, 5.928, 19.801], [-13.062, 8.591, 23.696], [-13.052, 11.215, 21.785], [-10.772, 9.888, 19.896], [-6.231, 4.654, 23.67], [-6.271, 7.256, 21.721], [-3.966, 5.927, 19.778], [-8.482, 8.579, 23.654], [-8.519, 11.229, 21.802], [-6.261, 9.908, 19.904], [-0.065, 0.019, 16.567], [-5.38, 0.006, 16.57], [-10.695, -0.01, 16.574], [-0.065, 3.922, 16.57], [-5.381, 3.931, 16.568], [-10.696, 3.953, 16.571], [-7.91, 0.019, 16.57], [-13.225, 0.005, 16.572], [-2.594, 3.931, 16.571], [-7.911, 3.922, 16.57], [-13.226, 3.935, 16.574], [-2.595, 0.007, 16.572], [-3.985, 1.966, 16.514], [-9.3, 1.968, 16.523], [-14.618, 1.967, 16.546], [-3.985, 5.91, 16.552], [-9.298, -1.976, 16.545], [-14.616, -1.977, 16.522], [-13.288, 1.973, 14.715], [-2.658, 5.918, 14.715], [-7.972, 5.918, 14.715], [-13.288, -1.973, 14.715], [-2.658, 1.973, 14.715], [-7.972, 1.973, 14.715], [-5.315, 5.918, 14.715], [-10.63, -1.973, 14.715], [0.0, 1.973, 14.715], [-5.315, 1.973, 14.715], [-10.63, 1.973, 14.715], [0.0, 5.918, 14.715], [-1.329, 0.0, 14.537], [-6.644, 0.0, 14.537], [-11.959, 0.0, 14.537], [-1.329, 3.945, 14.537], [-6.644, 3.945, 14.537], [-11.959, 3.945, 14.537], [-10.63, 0.0, 12.708], [0.0, 3.945, 12.708], [-5.315, 3.945, 12.708], [-10.63, 3.945, 12.708], [0.0, 0.0, 12.708], [-5.315, 0.0, 12.708], [-2.658, 3.945, 12.708], [-7.972, 3.945, 12.708], [-13.288, 3.945, 12.708], [-2.658, 0.0, 12.708], [-7.972, 0.0, 12.708], [-13.288, 0.0, 12.708], [-14.616, 1.973, 12.784], [-3.986, 5.918, 12.784], [-9.301, -1.973, 12.784], [-14.616, -1.973, 12.784], [-3.986, 1.973, 12.784], [-9.301, 1.973, 12.784], [-7.972, -1.973, 10.864], [-13.288, -1.973, 10.864], [-2.658, 1.973, 10.864], [-7.972, 1.973, 10.864], [-13.288, 1.973, 10.864], [-2.658, 5.918, 10.864], [0.0, 1.973, 10.864], [-5.315, 1.973, 10.864], [-10.63, 1.973, 10.864], [0.0, 5.918, 10.864], [-5.315, 5.918, 10.864], [-10.63, -1.973, 10.864], [-11.959, 0.0, 10.799], [-1.329, 3.945, 10.799], [-6.644, 3.945, 10.799], [-11.959, 3.945, 10.799], [-1.329, 0.0, 10.799], [-6.644, 0.0, 10.799], [-5.315, 3.945, 8.876], [-10.63, 3.945, 8.876], [0.0, 0.0, 8.876], [-5.315, 0.0, 8.876], [-10.63, 0.0, 8.876], [0.0, 3.945, 8.876], [-13.288, 3.945, 8.876], [-2.658, 0.0, 8.876], [-7.972, 0.0, 8.876], [-13.288, 0.0, 8.876], [-2.658, 3.945, 8.876], [-7.972, 3.945, 8.876], [-9.301, -1.973, 9.029], [-14.616, -1.973, 9.029], [-3.986, 1.973, 9.029], [-9.301, 1.973, 9.029], [-14.616, 1.973, 9.029], [-3.986, 5.918, 9.029], [-2.658, 1.973, 7.0], [-7.972, 1.973, 7.0], [-13.288, 1.973, 7.0], [-2.658, 5.918, 7.0], [-7.972, -1.973, 7.0], [-13.288, -1.973, 7.0], [-10.63, 1.973, 7.0], [0.0, 5.918, 7.0], [-5.315, 5.918, 7.0], [-10.63, -1.973, 7.0], [0.0, 1.973, 7.0], [-5.315, 1.973, 7.0], [-6.644, 3.945, 7.077], [-11.959, 3.945, 7.077], [-1.329, 0.0, 7.077], [-6.644, 0.0, 7.077], [-11.959, 0.0, 7.077], [-1.329, 3.945, 7.077]]}, "structure_after_dft": {"cell_A": [[0.0, 7.891, 0.0], [-15.945, -3.945, 0.0], [0.0, 0.0, 30.697]], "symbols": ["I", "Pb", "I", "I", "Pb", "I", "I", "Pb", "I", "I", "Pb", "I", "I", "Pb", "I", "I", "Pb", "I", "I", "Pb", "I", "Si", "Si", "Si", "Si", "Si", "Si", "Si", "Si", "Si", "Si", "Si", "Si", "Ni", "Ni", "Ni", "Ni", "Ni", "Ni", "Si", "Si", "Si", "Si", "Si", "Si", "Si", "Si", "Si", "Si", "Si", "Si", "Ni", "Ni", "Ni", "Ni", "Ni", "Ni", "Si", "Si", "Si", "Si", "Si", "Si", "Si", "Si", "Si", "Si", "Si", "Si", "Ni", "Ni", "Ni", "Ni", "Ni", "Ni", "Si", "Si", "Si", "Si", "Si", "Si", "Si", "Si", "Si", "Si", "Si", "Si", "Ni", "Ni", "Ni", "Ni", "Ni", "Ni", "Si", "Si", "Si", "Si", "Si", "Si", "Si", "Si", "Si", "Si", "Si", "Si", "Ni", "Ni", "Ni", "Ni", "Ni", "Ni", "Si", "Si", "Si", "Si", "Si", "Si", "Si", "Si", "Si", "Si", "Si", "Si", "Ni", "Ni", "Ni", "Ni", "Ni", "Ni"], "positions_A": [[-19.903, 4.579, 23.425], [-19.907, 7.271, 21.649], [-17.597, 5.969, 19.817], [-15.415, 4.589, 23.536], [-15.35, 7.259, 21.721], [-13.086, 5.913, 19.854], [-17.651, 8.6, 23.555], [-17.602, 11.175, 21.562], [-15.228, 9.848, 19.726], [-10.799, 4.607, 23.646], [-10.825, 7.234, 21.745], [-8.64, 5.902, 19.738], [-13.075, 8.556, 23.645], [-13.042, 11.178, 21.736], [-10.774, 9.854, 19.852], [-6.215, 4.652, 23.561], [-6.269, 7.23, 21.572], [-3.969, 5.914, 19.628], [-8.454, 8.535, 23.548], [-8.516, 11.203, 21.728], [-6.274, 9.911, 19.821], [-0.06, 0.017, 16.557], [-5.376, 0.012, 16.556], [-10.69, -0.006, 16.559], [-0.06, 3.93, 16.556], [-5.376, 3.937, 16.554], [-10.691, 3.952, 16.559], [-7.913, 0.018, 16.557], [-13.227, 0.006, 16.559], [-2.597, 3.937, 16.554], [-7.912, 3.931, 16.556], [-13.227, 3.942, 16.559], [-2.596, 0.013, 16.556], [-3.986, 1.976, 16.535], [-9.304, 1.975, 16.541], [-14.62, 1.974, 16.562], [-3.986, 5.92, 16.574], [-9.297, -1.971, 16.56], [-14.614, -1.971, 16.54], [-13.288, 1.973, 14.731], [-2.658, 5.918, 14.731], [-7.972, 5.918, 14.731], [-13.288, -1.973, 14.731], [-2.658, 1.973, 14.731], [-7.972, 1.973, 14.731], [-5.315, 5.918, 14.731], [-10.63, -1.973, 14.731], [0.0, 1.973, 14.731], [-5.315, 1.973, 14.731], [-10.63, 1.973, 14.731], [0.0, 5.918, 14.731], [-1.329, 0.0, 14.542], [-6.644, 0.0, 14.542], [-11.959, 0.0, 14.542], [-1.329, 3.945, 14.542], [-6.644, 3.945, 14.542], [-11.959, 3.945, 14.542], [-10.63, 0.0, 12.716], [0.0, 3.945, 12.716], [-5.315, 3.945, 12.716], [-10.63, 3.945, 12.716], [0.0, 0.0, 12.716], [-5.315, 0.0, 12.716], [-2.658, 3.945, 12.716], [-7.972, 3.945, 12.716], [-13.288, 3.945, 12.716], [-2.658, 0.0, 12.716], [-7.972, 0.0, 12.716], [-13.288, 0.0, 12.716], [-14.616, 1.973, 12.81], [-3.986, 5.918, 12.81], [-9.301, -1.973, 12.81], [-14.616, -1.973, 12.81], [-3.986, 1.973, 12.81], [-9.301, 1.973, 12.81], [-7.972, -1.973, 10.89], [-13.288, -1.973, 10.89], [-2.658, 1.973, 10.89], [-7.972, 1.973, 10.89], [-13.288, 1.973, 10.89], [-2.658, 5.918, 10.89], [0.0, 1.973, 10.89], [-5.315, 1.973, 10.89], [-10.63, 1.973, 10.89], [0.0, 5.918, 10.89], [-5.315, 5.918, 10.89], [-10.63, -1.973, 10.89], [-11.959, 0.0, 10.799], [-1.329, 3.945, 10.799], [-6.644, 3.945, 10.799], [-11.959, 3.945, 10.799], [-1.329, 0.0, 10.799], [-6.644, 0.0, 10.799], [-5.315, 3.945, 8.893], [-10.63, 3.945, 8.893], [0.0, 0.0, 8.893], [-5.315, 0.0, 8.893], [-10.63, 0.0, 8.893], [0.0, 3.945, 8.893], [-13.288, 3.945, 8.893], [-2.658, 0.0, 8.893], [-7.972, 0.0, 8.893], [-13.288, 0.0, 8.893], [-2.658, 3.945, 8.893], [-7.972, 3.945, 8.893], [-9.301, -1.973, 9.052], [-14.616, -1.973, 9.052], [-3.986, 1.973, 9.052], [-9.301, 1.973, 9.052], [-14.616, 1.973, 9.052], [-3.986, 5.918, 9.052], [-2.658, 1.973, 7.049], [-7.972, 1.973, 7.049], [-13.288, 1.973, 7.049], [-2.658, 5.918, 7.049], [-7.972, -1.973, 7.049], [-13.288, -1.973, 7.049], [-10.63, 1.973, 7.049], [0.0, 5.918, 7.049], [-5.315, 5.918, 7.049], [-10.63, -1.973, 7.049], [0.0, 1.973, 7.049], [-5.315, 1.973, 7.049], [-6.644, 3.945, 7.088], [-11.959, 3.945, 7.088], [-1.329, 0.0, 7.088], [-6.644, 0.0, 7.088], [-11.959, 0.0, 7.088], [-1.329, 3.945, 7.088]]}}], "run_times": ["starting structure from the learned potential PET-MAD, 2 runs (111 to 129 atoms): 65 to 85 s each on 16 vCPUs (AMD EPYC).", "r²SCAN+rVV10 relaxation in our DFT code, 2 runs (111 to 129 atoms): 308 to 764 s each on 60 vCPUs (AMD EPYC, Intel Xeon).", "r²SCAN+rVV10 single point in our DFT code, 2 runs (111 to 129 atoms): 145 to 295 s each on 60 vCPUs (AMD EPYC).", "r²SCAN+rVV10 single points on the whole and its two parts in our DFT code, 2 runs (111 to 129 atoms): 182 to 378 s each on 60 vCPUs (AMD EPYC, Intel Xeon).", "HSE06 run on the free sheet of PbI₂ for its spin–orbit shifts, without the coupling, started from r²SCAN, in our DFT code (3 atoms): 760 s on 16 vCPUs (Intel Xeon).", "HSE06 run on the free sheet of PbI₂ for its spin–orbit shifts, with the coupling, started from r²SCAN, in our DFT code (3 atoms): 3,174 s on 16 vCPUs (Intel Xeon)."]}